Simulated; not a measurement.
{"film": "amorphous InGaZnO₄", "defect": "one added H", "method": "Plane-wave PAW DFT in VASP 6.6.1, with the potentials In_d, Ga_d_GW, Zn, O and H, at 450 eV, in a periodic amorphous cell of about 72 metal atoms, made self-consistent at the one k-point (¼, ¼, ¼). Each run begins with a rough one in PBEsol, which in a charged cell gives a BRMIX warning, as it starts from neutral atoms. Every run is a single point at a structure that r²SCAN relaxed in our DFT code, in a cell that a learned potential had quenched. A defect's structure is a minimum from a search about one site. It needn't be the lowest there, nor its charge the stable one. The cell has one defect for about 100 O, and a uniform background cancels any charge. Its O are matched to the perfect film's by the least movement, which also names any vacant site, and a distance from the defect is from the nearest of that site and its H. r²SCAN and LAK are meta-GGAs, and HSE06 is a screened hybrid. A shift is a core electron's binding energy, as XPS sees it, less its element's mean in the perfect cell. An initial-state shift has no hole, and is that of the depth of r²SCAN's 1s level, for the metals too. A shift with the hole comes from the cost in total energy of taking an electron from one atom's O 1s, In 3d, Ga 2p or Zn 2p shell and out of the cell, while the valence electrons relax, without spin, and the atoms and the other core electrons are held. That cost less the 1s level's depth is set against its mean over eight O, or two atoms of that metal, drawn at random from the perfect cell, and the difference is added to the initial-state shift. A defect's cell is aligned with the perfect one on the levels of the half of the atoms that lie furthest from the defect. The atoms described are any hydroxyl's O, the nearest metal to any H on metal and, where electrons are trapped, the nearby metal or pair of metals whose spheres gain most s electrons in r²SCAN. Beside an H, those must also match the metals that hold the electrons in our DFT code. If that leaves no O or no metal, the most changed one is added, which is that within 4 Å whose 1s level the defect moves most, up or down. In, Ga and Zn count as bonded to O within 2.65, 2.35 and 2.5 Å, and to H within 2.45, 2.2 and 2.25, and H to O within 1.3.", "film's_making": "The film is modelled by 8 cubic, periodic and stoichiometric cells of 168 atoms, with no surface and no hydrogen of their own. A learned potential cooled each from a melt, at 10 K/ps from 1,900 to 700 K, at no pressure. r²SCAN relaxed the cells to zero pressure, though a cube keeps a shear stress of about 1 GPa, and aged them: it put a vacancy (neutral, and +2) or a proton at each O, or a hydride beside each metal atom, relaxed, undid that and relaxed again, and kept any form that was over 0.04 eV lower with no O–O or metal–metal bond. A wider search can still find lower ones. A sputtered or ALD film isn't made so, and its structure may differ.", "known_errors": "An initial-state shift can have the wrong sign beside a defect: in our first 450 or so defects, r²SCAN's hole added 0.4 to 1.0 eV at a hydroxyl, and took 0.3 to 1.0 eV from a metal with trapped electrons, 0.2 ± 0.1 from a hydride's metal and 0.1 ± 0.2 from an O beside a vacancy. Beside a charged defect that was alone, with no free carriers, the shifts would be roughly 0.2 eV higher for each positive charge and lower for each negative one, which can be 100% of them, and that isn't added. The few drawn atoms leave the zero of the shifts with a hole unsure by about 0.04 eV, or 8% of a shift of 0.5 eV. In five defects' cells, a cutoff of 600 eV or four k-points moved r²SCAN's shifts by at most 0.01 eV, or 2% of their mean size. Between gases, such shifts were within about 5% of those of PySCF with all electrons, though each metal had only two or three gases. No larger cell was tried, and no second code has repeated a film.", "lab_check": "Against hydroxyls' measured O 1s shifts in eight crystalline hydroxides and oxyhydroxides, r²SCAN's were 14% (0.16 eV) off on average, mostly too small, which passes our bar of 25%. LAK's and HSE06's were 12% off. In amorphous InGaZnO₄, ZnGa₂O₄ and ZnAl₂O₄, seven separations of O 1s from a metal's line, less the same in that metal's own oxide, were 92% (0.23 eV) off in r²SCAN, which misses that bar, though the sources themselves scatter by 0.1 to 0.3 eV. The shifts of metal–metal bonds in GaSe and InSe had the right sign and were 33% too small, but are too few for a test. No shift at a vacancy or a hydride was checked.", "series": "XPS shifts: added H atoms in amorphous InGaZnO₄", "cell": {"name": "cell 5, site 102", "atoms_with_no_defect": "In24 Ga24 Zn24 O96", "side_Å": 12.84, "film's_density_g/cm³": 5.84}, "charge": "−1", "hydrogen_is": "H on metal", "atoms_within_4_Å_of_the_defect_or_described_below,_by_their_numbers_in_this_cell,_xyz_in_Å": "H 168: 0.00 0.00 0.00; Ga 33: 0.55 -1.18 -0.93; Zn 52: -1.35 -0.74 0.96; O 98: -2.22 -0.72 -0.89; O 167: 2.34 -1.04 -0.53; O 142: 0.28 -1.94 1.76; O 72: 0.97 2.65 0.06; Zn 50: 2.48 -0.37 1.37; O 156: 0.12 -0.86 -2.73; O 102: -2.07 0.58 2.19; O 110: 0.13 -3.01 -0.68; Ga 31: -0.66 2.94 -0.78; O 91: 1.48 0.47 2.83; O 136: -0.98 2.17 -2.41; Zn 53: 0.54 1.12 -3.28; O 123: 2.27 1.74 -2.42; In 16: -1.92 -1.77 -2.76; O 108: 3.58 1.13 0.70; O 120: -2.06 3.21 0.32; In 20: 3.62 0.53 -1.28; O 101: -2.54 -2.67 1.27; Ga 36: 0.83 -3.63 1.26; In 10: 0.45 -1.30 3.69", "about_this_form": ["This form came from a search for H on metal, which usually isn't the lowest at this charge: in r²SCAN a hydroxyl beside a metal–metal bond is often lower.", "The film doesn't go back once this defect is undone, so its changes include a lasting rearrangement."], "atoms": [{"line": "O 1s of atom 101", "is": "the most changed O within 4 Å", "neighbours_(and_how_many_O_each_metal_has)": "Ga at 1.82 Å (4 O), Zn at 1.98 Å (5 O), In at 2.26 Å (6 O), Zn at 2.29 Å (4 O)", "from_the_defect_Å": 3.9, "in_the_perfect_film": "Ga at 1.79 Å (4 O), Zn at 1.91 Å (4 O), In at 2.14 Å (6 O)", "moved_from_there_Å": 0.2, "initial-state_shift_in_r²SCAN_eV": 0.29, "of_which_the_change_from_the_perfect_film_eV": 0.56, "shift_with_the_hole_eV": {"r²SCAN": 0.22, "LAK": 0.23, "HSE06": 0.23}}, {"line": "Ga 2p of atom 33", "is": "the nearest metal to an H on metal", "neighbours": "O at 1.84, 1.87 and 1.89 Å; H at 1.60 Å; nearest metal Zn at 2.72 Å", "from_the_defect_Å": 1.6, "in_the_perfect_film": "O at 1.82, 1.83, 1.87 and 1.92 Å; nearest metal Zn at 3.07 Å", "moved_from_there_Å": 0.22, "initial-state_shift_in_r²SCAN_eV": 0.29, "of_which_the_change_from_the_perfect_film_eV": 0.34, "shift_with_the_hole_eV": {"r²SCAN": 0.14, "LAK": 0.11, "HSE06": 0.11}}], "other_atoms_within_4_Å": {"columns": "the atom (and its neighbours), its distance from the defect in Å, its initial-state shift in r²SCAN, and the change in that from the perfect film, in eV", "rows": ["Zn 52 (4 O and 1 H, was 4 O) 1.82 0.60 0.50", "O 98 (InZn3, was GaZn2) 2.50 -0.74 -0.46", "O 167 (InGaZn2) 2.61 0.14 0.01", "O 142 (InGaZn) 2.63 -0.10 0.48", "O 72 (GaZn2, was GaZn3) 2.83 -0.34 -0.52", "Zn 50 (4 O, was 5 O) 2.86 -0.23 0.21", "O 156 (InGa2Zn) 2.86 0.28 -0.18", "O 102 (In2GaZn) 3.07 -0.28 0.06", "O 110 (InGa3) 3.09 0.29 0.09", "Ga 31 (4 O) 3.11 -0.29 -0.20", "O 91 (InGaZn2) 3.23 -0.37 -0.38", "O 136 (InGaZn) 3.39 -0.50 -0.17", "Zn 53 (5 O) 3.51 0.00 -0.26", "O 123 (In2Zn2) 3.75 -0.33 -0.25", "In 16 (6 O, was 5 O) 3.80 -0.23 -0.22", "O 108 (InGaZn) 3.82 -0.54 -0.10", "O 120 (InGaZn) 3.83 -0.24 0.00", "In 20 (5 O) 3.88 -0.05 -0.05", "Ga 36 (5 O) 3.94 -0.03 0.20", "In 10 (6 O) 3.94 -0.02 0.00"]}, "initial-state_shifts_in_r²SCAN_of_the_cell's_96_O": {"mean_change_from_the_perfect_film_of_the_13_within_4_Å_eV": -0.07, "greatest_eV": {"here": 0.81, "at_the_same_sites_in_the_perfect_film": 0.68}, "number_over_+0.8_eV": {"here": 1, "at_the_same_sites_in_the_perfect_film": 0}}, "rough_addition_to_the_shifts_beside_the_defect_if_it_were_alone,_with_no_background_or_free_carriers,_as_a_point_charge_in_the_film's_calculated_static_permittivity_eV": -0.2, "mean_seconds_for_one_hole_on_16_vCPUs,_with_the_last_two_starting_from_r²SCAN's_orbitals": {"the start in PBEsol": 414, "r²SCAN": 718, "LAK": 668, "HSE06": 3618}, "run_times": ["r²SCAN ground state, with core levels and field gradients, in VASP, 2 runs (168 to 169 atoms): 502 to 692 s each on 16 vCPUs (AMD EPYC).", "single points with a core hole in r²SCAN, then LAK, then HSE06, in VASP, 2 runs (169 atoms): 4,177 to 6,667 s each on 16 vCPUs (Intel Xeon).", "LAK ground state, with core levels and field gradients, in VASP (169 atoms): 1,155 s on 16 vCPUs (AMD EPYC).", "HSE06 ground state, with core levels and field gradients, in VASP (169 atoms): 3,469 s on 16 vCPUs (AMD EPYC)."]}